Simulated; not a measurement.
{"formula": "Rb2Os3TaO12", "space_group": "R-3m", "property": "altermagnetism and spin splitting", "method": {"name": "r²SCAN", "program": "dft", "known_error": "Its classing of a given order agreed with a second analysis for all 137 antiferromagnets in our tests, so it is as sure as the calculated order and structure."}, "notes": ["These values belong to the calculated collinear order, which may well not be the real one, and another order would have others.", "The values leave out spin–orbit coupling.", "The remaining notes are on the crystal's structure and ground state.", "The ground state's band edges weren't searched for again with spin–orbit coupling, so its gap with that may be too wide. The ground state's two gaps alone don't show whether spin–orbit coupling has inverted the bands.", "With spin–orbit coupling a gap in r²SCAN is usually too narrow, unless the bands are inverted, so it needn't be nearer the real one than the gap without.", "The magnetic orders were compared without spin–orbit coupling, which is strong on Os, and can change which is lowest.", "r²SCAN can choose the wrong magnetic order, or give one to a crystal that really has none."], "caution": "The crystal's structure or ground state is in some doubt; see the notes after the results.", "structure": {"cell": {"a": 7.167, "c": 17.94}, "sites": [["Rb", "6c", 0, 0, 0.3778], ["Os", "9d", 0.5, 0, 0.5], ["Ta", "3a", 0, 0, 0], ["O", "18h", 0.1277, 0.8723, 0.1842], ["O", "18h", 0.1304, 0.8696, 0.9372]], "relaxed_in": "r²SCAN", "starting_structure": "a calculated one from the Alexandria database"}, "values": {"is_altermagnet": false, "largest_spin_moment_within_a_sphere_μB": 0.88}, "ground_state": {"method": "r²SCAN", "program": "dft", "energy_above_hull_meV_per_atom": 18, "magnetic_order": "antiferromagnetic"}, "notes_on_the_results": {"notes": ["In the calculated order, spins are opposed in 2/3 of the Os–Os pairs at 3.58 Å. The real crystal's pattern can be another.", "It isn't an altermagnet, since a translation takes one spin's atoms to the other's, which makes the two spins' bands the same at every k-point. None of the orders that were searched is one.", "The remaining notes are on the crystal's structure and ground state.", "In its magnetic order, a distortion strains the crystal by up to 0.4% and shifts atoms by up to 0.09 Å, which is averaged out in the structure that is given.", "Without a U, the gap in r²SCAN of a compound with moments on an open d shell can be several times too narrow."]}}